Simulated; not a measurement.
{"formula": "MgHf2Pt3", "space_group": "Imma", "property": "optical response and colour of a metal", "method": {"name": "r²SCAN", "program": "dft", "known_error": "In our tests on 21 metals, its reflectance near 633 nm missed the measured one by 4 percentage points in the median, but by 19 to 28 in copper, TiN and AuAl₂, and in an earlier test by 38 in VN."}, "notes": ["The spectrum is that of independent particles, without local fields or spin–orbit coupling. The free electrons' damping isn't calculated, but taken as 0.1 eV. The transitions between bands are smeared by 0.1 eV, and their lifetimes, which would smooth peaks and dips, are left out.", "A reflectance is a flat surface's at normal incidence, and the colour is that of its mirror reflection in daylight. They and ε are means over polarisations. The film is free-standing and has that mean ε, and the sunlight is AM1.5G. The sphere is far smaller than the wavelength, and a value for a range is a mean over photon energy. The dip is the lowest clear local minimum from 390 to 750 nm, and its place is only rough.", "The lowest plasmon is taken as the first energy at which ε₁ rises through zero with an ε₂ under 2, or under 5 if that zero is sharp. The strongest peak of energy loss can lie far higher. Over 8 eV ε₁ often grazes zero, so the plasmon can be many eV wide, and another zero could have counted. Its energy hasn't been tested against measurement."], "values": {"unscreened_plasma_energy_of_free_electrons_eV": 4.68, "least_unscreened_plasma_energy_over_polarisations_eV": 3.98, "polarisation_of_plasmon_and_onset": "along b", "lowest_plasmon_eV": 13.27, "interband_onset_eV": null, "reflectance_percent": {"450 nm": 32, "550 nm": 45, "633 nm": 55, "650 nm": 57}, "permittivity_at_633_nm": {"ε1": -4.9, "ε2": 9.3}, "dip_in_reflectance": {"wavelength_nm": 410, "reflectance_percent": 28}, "interband_ε2": {"0.5 eV": 88, "0.75 eV": 59, "1 eV": 31, "1.25 eV": 20, "1.5 eV": 14, "2 eV": 8.8, "3 eV": 6.2, "5 eV": 14}, "plasmonic_quality_−ε1/ε2_at_633_nm": 0.53, "colour_CIELAB": {"L*": 73, "a*": 3, "b*": 16, "C*": 16}, "sunlight_absorbed_by_an_opaque_piece_percent": 39, "daylight_through_a_10_nm_film_percent": 44, "width_of_hyperbolic_range_eV": 0.0, "absorption_of_a_small_sphere_in_water_um2_per_um3": {"400 to 700 nm": 26, "700 to 1350 nm": 5.6}, "mean_interband_ε2_from_800_to_2500_nm": 39}, "structure": {"cell": {"a": 4.615, "b": 6.763, "c": 13.796}, "sites": [["Mg", "4e", 0, 0.25, 0.1761], ["Hf", "4e", 0, 0.25, 0.4889], ["Hf", "4e", 0, 0.25, 0.8347], ["Pt", "4a", 0, 0, 0], ["Pt", "8h", 0, 0.0291, 0.6574]], "relaxed_in": "r²SCAN", "starting_structure": "a calculated one from the Alexandria database"}, "ground_state": {"method": "r²SCAN", "program": "dft", "energy_above_hull_meV_per_atom": 78, "magnetic_order": "none"}, "notes_on_the_results": {"notes": ["The free electrons' plasma energy is 4.68 eV (4.8 along a, 5.2 along b and 4.0 along c). The plasmon is given for light polarised along b, where the crystal conducts best. That polarisation's ε₁ first rises through zero at 2.50 eV, but with an ε₂ of 7.4 that is too damped to count as a plasmon. The lowest zero that is sharp, or has little loss, is the plasmon at 13.27 eV.", "Up to 8 eV, the mean ε₂ of the transitions between bands has a local peak of 14 at 5.1 eV. For light polarised along b, the ε₂ of the transitions between bands is already over 1 at 0.3 eV, the lowest energy that is looked at, so no onset is given. A clear window, in which it stays under 1 just above the plasmon, is looked for only where the plasmon lies under 5 eV.", "At 633 nm, depending on the polarisation, it reflects 52% along a, 55% along b and 58% along c, a contrast of 6 points.", "Between 0.5 and 5 eV, a small sphere of it in water absorbs with its most prominent peak at 2.67 eV, where its cross-section for each volume is 30 μm² per μm³ and ε is 0.66 + 6.9i. The sphere's plasmon needs ε₁ near −3.5 and a small ε₂.", "From 5.19 eV to 5.79 eV, ε₁ is negative for one polarisation and positive for another, and that is the widest of several such stretches. But to count as hyperbolic it has to be larger in size than ε₂ in both, and no such range is 0.05 eV wide. Within that stretch it comes nearest at 5.37 eV, where ε is −2.1 + 15i along a, 1.7 + 12i along b and −1.2 + 12i along c."]}, "run_times": {"this_property": ["r²SCAN single point with independent-particle optics (12 atoms, 320 k-points, 160-point k-mesh for the optics, 232 bands, k·p interpolation between the k-points): 5.5 min on 4 vCPUs (Intel Xeon)."]}}